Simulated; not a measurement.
{"formula": "K2TcBr2F4", "space_group": "C2/m", "property": "Bader charges", "method": {"name": "r²SCAN, with Bader's analysis of the density", "program": "our DFT code", "known_error": "In our tests on over 100 crystals, our DFT code's and VASP's mean charges of an element differed by 0.01 e in the median, and by about 0.3 e at most, in perchlorates, where our DFT code's match a calculation with all the electrons."}, "notes": ["A Bader charge is not an oxidation state: in a salt it's usually smaller, and in an alloy it also counts how the atoms share the space.", "Our own script averages the atoms' charges, and gives any maximum of the density on a bond between two like atoms of a non-metal or metalloid to those atoms.", "The remaining notes are on the crystal's structure and ground state.", "r²SCAN can choose the wrong magnetic order, or give one to a crystal that really has none."], "caution": "The crystal's structure or ground state is in some doubt; see the notes after the results.", "values": {"mean_charges_e": {"K": 0.89, "Tc": 2.12, "Br": -0.55, "F": -0.7}, "mean_basin_volumes_Å3": {"K": 20.4, "Tc": 11.7, "Br": 37.9, "F": 16.1}}, "structure": {"cell": {"a": 12.568, "b": 6.084, "c": 5.039, "beta": 92.19}, "sites": [["K", "4i", 0.3768, 0, 0.3539], ["Tc", "2a", 0, 0, 0], ["Br", "4i", 0.186, 0, 0.8227], ["F", "8j", 0.0434, 0.2353, 0.2414]], "relaxed_in": "r²SCAN", "starting_structure": "a calculated one from the Alexandria database"}, "ground_state": {"method": "r²SCAN", "program": "our DFT code", "energy_above_hull_meV_per_atom": 50, "magnetic_order": "antiferromagnetic"}, "notes_on_the_results": {"notes": ["The remaining notes are on the crystal's structure and ground state.", "Without a U, the gap in r²SCAN of a compound with moments on an open d shell can be several times too narrow."]}, "run_times": {"this_property": ["Our DFT code, r²SCAN single point with Bader charges (18 atoms, 96 k-points, spin-polarised): 41 s on 16 vCPUs (Intel Xeon)."]}}